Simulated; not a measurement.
{"formula": "C11H12N2O2", "space_group": "P2_1", "property": "effective masses", "method": {"name": "r²SCAN+rVV10 without spin–orbit coupling or phonons, as the bare bands' conductivity masses, averaged over each edge's carriers at 300 K", "program": "The DFT code and BoltzTraP2 26.3.1"}, "notes": ["A carrier's mass is the harmonic mean over directions.", "The distance to the next band is the least at one k-point, among the states within 0.1 eV of the edge.", "Coordinates of k are in the reciprocal axes of the conventional cell.", "The remaining notes are on the crystal's structure and ground state.", "In a crystal of molecules, the gap in r²SCAN+rVV10 was typically 35 to 45% narrower than by G₀W₀ in our tests."], "values": {"electron_mass_mₑ": 4.5, "electron_masses_by_direction_mₑ": {"at 2° from a": 2.2, "along b": 6.9, "at 2° from the normal to the ab plane": 15}, "electron_density_of_states_mass_mₑ": 8.0, "effective_density_of_conduction_states_at_300_K_per_cm3": 5.7e+20, "conduction_bottom_at": "near k = (0.46, 0, 0.25)", "distance_to_the_next_conduction_band_eV": 0.0, "hole_mass_mₑ": 4.0, "hole_masses_by_direction_mₑ": {"along a": 1.6, "along b": 16, "normal to the ab plane": 18}, "hole_density_of_states_mass_mₑ": 4.8, "effective_density_of_valence_states_at_300_K_per_cm3": 2.6e+20, "valence_top_at": "zone-boundary point k = (0.5, 0, 0)", "distance_to_the_next_valence_band_eV": 0.0}, "structure": {"cell": {"a": 4.799, "b": 9.873, "c": 10.199, "beta": 100.95}, "sites": [["C", "2a", 0.0109, 0, 0.3337], ["C", "2a", 0.0215, 0.6333, 0.4801], ["C", "2a", 0.1866, 0.0546, 0.9735], ["C", "2a", 0.2152, 0.699, 0.6024], ["C", "2a", 0.2043, 0.5602, 0.3946], ["C", "2a", 0.2492, 0.5875, 0.7083], ["C", "2a", 0.2716, 0.1861, 0.9519], ["C", "2a", 0.279, 0.9491, 0.9023], ["C", "2a", 0.4451, 0.2116, 0.8603], ["C", "2a", 0.4554, 0.9725, 0.8112], ["C", "2a", 0.4618, 0.605, 0.2107], ["H", "2a", 0.0515, 0.0334, 0.045], ["H", "2a", 0.1154, 0.2085, 0.5788], ["H", "2a", 0.1013, 0.7855, 0.6329], ["H", "2a", 0.2016, 0.2707, 1.0052], ["H", "2a", 0.2088, 0.7364, 0.2926], ["H", "2a", 0.2627, 0.6241, 0.8104], ["H", "2a", 0.2163, 0.846, 0.9189], ["H", "2a", 0.3058, 0.9836, 0.5091], ["H", "2a", 0.415, 0.7346, 0.579], ["H", "2a", 0.4356, 0.5237, 0.7082], ["H", "2a", 0.4686, 0.3896, 0.2413], ["H", "2a", 0.5101, 0.3142, 0.8431], ["O", "2a", 0.0936, 0.9098, 0.2668], ["O", "2a", 0.2854, 0.4429, 0.4208], ["N", "2a", 0.1397, 0.0374, 0.4575], ["N", "2a", 0.283, 0.6387, 0.2999]], "relaxed_in": "r²SCAN+rVV10", "starting_structure": "a measured one from the Crystallography Open Database"}, "ground_state": {"method": "r²SCAN+rVV10", "program": "dft", "energy_above_hull_meV_per_atom": 146, "magnetic_order": "none"}, "notes_on_the_results": {"notes": ["The conduction band comes within 0.02 eV of its bottom at the zone-boundary point k = (0.5, 0, 0) too.", "The remaining notes are on the crystal's structure and ground state.", "Its volume ends 6% smaller than in the measured structure from which it began. The calculation leaves out thermal and zero-point expansion."], "on_the_method": {"known_error": "We have no test on crystals of molecules or on bands as narrow as its electrons' and holes', whose masses depend strongly on the functional, and whose real carriers often hop as small polarons."}}, "run_times": {"this_property": ["r²SCAN+rVV10 single point with band energies, 6 runs (54 atoms, 20 k-points): from 5 s (bands at 1 k-point) to 2.2 min (bands at 320 k-points) on 16 vCPUs, summing to 4.9 min.", "BoltzTraP2, band interpolation and Boltzmann transport (54 atoms, 6 bands, 500 irreducible k-points): 5 s on 4 vCPUs (AMD EPYC).", "Together these used 79 vCPU-minutes."]}}